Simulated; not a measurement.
{"formula": "MoNiPt2", "space_group": "I4/mmm", "property": "Bader charges", "method": {"name": "r²SCAN, with Bader's analysis of the density", "program": "our DFT code", "known_error": "In our tests on over 100 crystals, our DFT code's and VASP's mean charges of an element differed by 0.01 e in the median, and by about 0.3 e at most, in perchlorates, where our DFT code's match a calculation with all the electrons."}, "notes": ["A Bader charge is not an oxidation state: in a salt it's usually smaller, and in an alloy it also counts how the atoms share the space.", "Our own script averages the atoms' charges, and gives any maximum of the density on a bond between two like atoms of a non-metal or metalloid to those atoms.", "Electrons between the atoms, as in an electride, count as an atom's unless the density has a maximum there.", "The values leave out spin–orbit coupling."], "caution": "The crystal's structure or ground state is in some doubt; see the notes after the results.", "structure": {"cell": {"a": 3.798, "c": 7.789}, "sites": [["Mo", "2a", 0, 0, 0], ["Ni", "2b", 0, 0, 0.5], ["Pt", "4d", 0, 0.5, 0.25]], "relaxed_in": "r²SCAN", "starting_structure": "a calculated one from the Alexandria database"}, "values": {"mean_charges_e": {"Mo": 1.13, "Ni": 0.1, "Pt": -0.61}, "mean_basin_volumes_Å3": {"Mo": 12.6, "Ni": 10.7, "Pt": 16.5}}, "ground_state": {"method": "r²SCAN", "program": "our DFT code", "energy_above_hull_meV_per_atom": 35, "magnetic_order": "ferromagnetic"}, "notes_on_the_results": {"notes": ["The remaining notes are on the crystal's structure and ground state.", "DFT often gives a metal weak moments that the real one lacks, so this one's may not be real."]}, "run_times": {"this_property": ["Our DFT code, r²SCAN single point with Bader charges (4 atoms, 3,888 k-points, spin-polarised): 49 s on 4 vCPUs (AMD EPYC)."]}}